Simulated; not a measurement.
{"formula": "Cs2Ce2ZrSe6", "space_group": "C2/m", "property": "band gap", "method": {"name": "HSE06, without phonons or spin–orbit coupling", "program": "dft", "known_error": "We have no test on such magnets, and in our tests on 44 magnetic insulators of 3d metals HSE06 missed the measured gap by 0.7 eV on average."}, "notes": ["Coordinates of k are in the reciprocal axes of the conventional cell.", "The remaining notes are on the crystal's structure and ground state.", "r²SCAN leaves the 4f electron of trivalent Ce at the Fermi level, which can make an insulator a metal. A partly filled 4f shell has several states in r²SCAN, and a calculation can end in one that is up to 0.1 eV per atom above the lowest.", "r²SCAN+rVV10 can choose the wrong magnetic order, or give one to a crystal that really has none."], "caution": "The crystal's structure or ground state is in some doubt; see the notes after the results.", "values": {"band_gap_eV": 2.52, "gap_type": "indirect", "valence_top_at": "Γ", "conduction_bottom_at": "zone-boundary point k = (0, 1, 0)", "least_direct_gap_eV": 2.72, "least_direct_gap_at": "zone-boundary point k = (0, 1, 0)"}, "structure": {"cell": {"a": 7.322, "b": 12.558, "c": 8.8, "beta": 106.72}, "sites": [["Cs", "4g", 0, 0.1723, 0], ["Ce", "4h", 0, 0.3334, 0.5], ["Zr", "2c", 0, 0, 0.5], ["Se", "4i", 0.2425, 0, 0.316], ["Se", "8j", 0.219, 0.1536, 0.6852]], "relaxed_in": "r²SCAN+rVV10", "starting_structure": "a calculated one from the Alexandria database"}, "ground_state": {"method": "r²SCAN+rVV10", "program": "dft", "energy_above_hull_meV_per_atom": 27, "band_gap_eV": 0.6, "magnetic_order": "antiferromagnetic", "kind_of_order_is_decided_in_this_method": false}, "notes_on_the_results": {"notes": ["The remaining notes are on the crystal's structure and ground state.", "The magnetic order is undecided, since the lowest states are too close to rank with confidence.", "The gap depends on the order: in r²SCAN+rVV10 and on the same k-points, another state, with a net moment of 2.0 μB per formula unit, has a gap that is 0.09 eV narrower."]}, "run_times": {"this_property": ["HSE06 single point with band energies (11 atoms, 3×3×3 k-mesh, bands at 6 k-points, spin-polarised): 8.7 min on 16 vCPUs (Intel Xeon)."]}}